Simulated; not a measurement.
{"formula": "GaP", "space_group": "F-43m", "property": "large polarons", "method": {"name": "r²SCAN, by Fröhlich's model and Feynman's solution of it, from the band masses, the Born charges and the vibrations at Γ", "program": "dft", "known_error": "In our tests on six simple semiconductors and halides, the electrons' coupling lay within 20% of the value that follows from measurements in five (listed by Devreese, arXiv:cond-mat/0004497) and was half of it in CuCl (whose measured phonon we took from memory), and holes, edges of d or f bands and compounds of Pb, Bi or Po weren't tested."}, "notes": ["Masses are in electron masses, at the polar phonons' energy from each band edge, and α is the Fröhlich coupling. The model leaves out short-range forces, which can trap a carrier whatever its α.", "Here k is in the reciprocal vectors of the cell that is given.", "The remaining notes are on the crystal's structure and ground state.", "The gap in r²SCAN is typically 20 to 30% too narrow, by our tests."], "structure": {"cell": {"a": 5.451}, "sites": [["Ga", "4a", 0, 0, 0], ["P", "4c", 0.25, 0.25, 0.25]], "relaxed_in": "r²SCAN", "starting_structure": "a measured one from the Crystallography Open Database"}, "values": {"electron_frohlich_coupling": 0.184, "electron_polaron_binding_meV": 9.1, "electron_polaron_mass_m_e": 0.33, "hole_frohlich_coupling": 0.211, "hole_polaron_binding_meV": 10, "hole_polaron_mass_m_e": 0.45, "mean_longitudinal_polar_phonon_meV": 49}, "ground_state": {"method": "r²SCAN", "program": "dft", "energy_above_hull_meV_per_atom": 0, "magnetic_order": "none"}, "notes_on_the_results": {"notes": ["ε∞ is 9.36 and ε₀ is 11.4, and 1/ε∞ − 1/ε₀, as a mean over directions, is 0.0190. The longitudinal polar modes that screen most lie at about 49 meV.", "Electrons, at a point near k = (0.85, 0, 0): the conductivity mass is 0.31, and α uses ⟨√m⟩² = 0.34. Summed over the polar modes, α is 0.18, and with a mean phonon of 49 meV the length √(ħ/2mω) is 15.1 Å. The polaron is bound by 9.1 meV, and its mass is 0.33. With the band's anisotropy, the coupling is taken to add to the polaron's mass as α = 0.21 would in a round band. By direction and band, the masses run from about 0.23 to 0.86 or more, so one mass stands for them only roughly.", "Holes, at Γ: the conductivity mass is 0.44, and α uses ⟨√m⟩² = 0.45, over 3 bands. Summed over the polar modes, α is 0.21, and with a mean phonon of 49 meV the length √(ħ/2mω) is 13.1 Å. The polaron is bound by 10.4 meV, and its mass is 0.45. With the band's anisotropy, the coupling is taken to add to the polaron's mass as α = 0.23 would in a round band. By direction and band, the masses run from about 0.093 to 2.1 or more, so one mass stands for them only roughly."]}, "run_times": {"this_property": ["r²SCAN DFPT Γ-point phonons, permittivity and Born charges with their ground state (2 atoms, 7×7×7 k-mesh, 8×8×8 k-mesh for the field's response in a reduced basis): 32 s on 4 vCPUs (Intel Xeon).", "r²SCAN single point with band energies, 3 runs (2 atoms, 6×6×6 k-mesh): from 2 s (bands at 1 k-point) to 3 s (bands at 49 k-points) on 4 vCPUs, summing to 8 s.", "Together these used 2.7 vCPU-minutes."]}}